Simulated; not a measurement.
{"property": "core-level binding energies and their shifts (XPS)", "surface": "bare hexagonal La₂O₃(0001)", "species": "SiHCl3 (trichlorosilane), after a reaction on the surface. It is split into Cl2HSi (bonded to the surface's La and O) and Cl (bonded to the surface's La). Within the adsorbate 1 Si–Cl bond opened. Within the slab 1 La–O bond formed.", "structure_from": "r²SCAN+rVV10 in our DFT code relaxed it, after a search with a learned potential. That search was for the whole adsorbate and met this product on the way, so other products may lie lower, and the barrier to it wasn't calculated. In that functional it lies at -2.59 eV from the clean slab and the free adsorbate.", "series": ["Core levels of the products of the adsorption of the chlorosilanes on bare hexagonal La₂O₃(0001), changing the number of Cl", "Core levels of the products of the adsorption of SiHCl3 on bare oxides, changing the oxide"], "slab": "The slab was cut from the bulk crystal, with 2 layers of five planes, of which the lowest is held. Its back is bare and relaxed. Here its cell has 54 O, 36 La, Si, H and 3 Cl in all, on 1.20 nm², which makes 0.83 of the added species per nm².", "definition": "A binding energy is the energy that takes one electron out of that atom's core shell, with the other electrons relaxed and the nuclei held, as in the main line of an X-ray photoelectron spectrum (XPS). It counts from the clean face's vacuum level, with the substrate's own lines held where they are on the clean face, as spectra are aligned in practice. A measured spectrum counts from the sample's Fermi level, and so lies several eV lower, so it's the distances between the lines here, the substrate's included, that compare with one. A shift is this line less the other, so that a positive one is a higher binding energy. Its initial-state part is the change in the depth of the shell's Kohn–Sham level without a hole, and its final-state part is the rest, which is negative where the hole is better screened. Satellites, multiplets and vibrations are left out.", "method": "Plane-wave PAW DFT in VASP 6.6.1, in r²SCAN, HSE06 and PBEsol, all on that one structure, with a cutoff of 450 eV, real-space projectors, Gaussian smearing of 0.05 eV, the Γ point, and the Coulomb kernel cut off across the vacuum. The PAW files are O, La, Si_GW, H and Cl_GW. Each energy is the difference of two self-consistent total energies, with and without the hole (ΔSCF). The hole is spherical and has no spin, and the rest of the core is frozen. The runs have no spin. The electron leaves the slab. Our own classical correction turns the thin slab, with a hole in every cell, into a thick solid with one hole. It treats the hole as a charge in a layered dielectric (after Komsa and Pasquarello, Phys. Rev. Lett. 110, 095505, 2013), whose permittivity is the slab's own answer to a field in r²SCAN. With a hole the bands' fillings are held, with few or no empty bands, so VASP's warnings of too few bands and of their order are expected. The energy is minimised until a step gains under 3 meV, or for at most 16 steps (twice, if those still gain over 30), in PBEsol from the ground state's orbitals, and then in each other functional from the last one's. That aims at the state which grows out of the ground state, though where the hole pulls an empty level down, electrons can drift into it. Charges are Bader's, from critic2, and count the hole's own. They're only a rough guide to a shift, since a hole makes its atom's basin swell, and the border between two atoms of one element moves easily. So a species' gain of Bader electrons overstates what the hole draws from the slab, most of all where its atom is bonded to the surface. A bond here is a distance within about 0.4 Å of the sum of two covalent radii. For H that is 0.3 Å, so a line's fragment may be named without an H that bridges to the surface.", "scale": "The calculation gives only differences, so each functional is made to match one measured line of each element, which no shift depends on: Si 2p3/2 at 107.1 eV in SiH4 gas (our estimate from the 107.3 eV that Ozaki et al., 2016 give for Si 2p, which we take for the doublet's centre); Cl 2p3/2 at 207.39 eV in HCl gas (as given by Beach, 1985); O 1s at 539.9 eV in H2O gas (as given by Ozaki et al., 2016).", "known_errors": "Our lab check was on OH, water and small molecules on oxides, half of them on TiO₂. r²SCAN missed 14 measured shifts between two lines of one element in one sample by 0.30 eV on average, or 11% of their mean size (HSE06 by 0.31 eV and PBEsol by 0.29 eV), and by 1.1 at most, and had the right sign in 14 of the 14 of 0.2 eV or more. It missed 4 distances between lines of unlike elements by 0.34 eV on average, or 0.16% (HSE06 by 0.26 eV and PBEsol by 0.53 eV), and by 0.5 at most. That met our own marks. It had no case like this one, with such a species on this sort of substrate, so these values' errors may be larger. On the molecules by which we chose the PAW files, r²SCAN's shifts differed on average from those of all-electron PySCF, whose whole core relaxes, by 0.18 eV for Si (7%; 6 molecules; 0.11 eV in the final-state part alone), 0.09 eV for Cl (3%; 7 molecules; 0.03 eV in the final-state part alone) and 0.03 eV for O (2%; 8 molecules; 0.05 eV in the final-state part alone). In tests on a few insulators and semiconductors, a line moved by 0.03 eV on average and 0.16 at most with the holes twice as far apart, at the same coverage (21 holes, in PBEsol); by 0.03 eV on average and 0.10 at most with a thicker slab (9 holes, in PBEsol); by 0.01 eV on average and 0.08 at most with a finer k-mesh (15 holes, in PBEsol); by 0.03 eV on average and 0.13 at most with a cutoff of 600 eV and exact projectors (9 holes, in r²SCAN). Between our thin slabs of one compound, the distance of the substrate's own lines from each other varies by up to about 0.4 eV (0.7 in SrTiO₃). No shift of a surface species from a free molecule was checked against measurements, and such a one also has the error of the face's vacuum level. The lines are for this coverage, and include the field of the species in the other cells. In three PBEsol tests outside metals, a quarter of the coverage moved a line by 0.14 to 0.37 eV, or 14 to 27% of the species' change to the vacuum level. A line also depends on its structure: bonds 0.02 Å shorter moved one molecule's Hf 4f by 0.22 eV.", "not_calculated": "La's line, which charge transfer splits in two.", "substrate": {"about": "Its own lines are of a hole on one atom near the clean slab's middle, which is only 5 Å under its outermost atoms, moved by their initial-state shifts to the mean of that element's atoms there.", "doubt": "The energy of the hole in O was slow to settle, so such a line, and the shifts from it, are less sure.", "binding_energy_eV": {"O 1s": {"r²SCAN": 533.14, "HSE06": 533.09, "PBEsol": 533.43}}, "electronic_permittivity_in_the_slab's_middle_in_r²SCAN": 4.4, "change_of_the_vacuum_level_from_the_clean_face's_in_r²SCAN_eV": 0.6}, "lines": [{"line": "Si 2p3/2", "atom": "Si1", "which_is": "Si in Cl2HSi, bonded to H and 2 Cl, and to O of the surface", "atoms_like_it_with_itself": 1, "bond_lengths_ang": {"H": [1.46], "Cl": [2.06, 2.08], "surface O": [1.6]}, "height_over_the_clean_face's_outermost_heavy_atom_ang": 2.2, "doubt": "Its energy was slow to settle, as La₂O₃'s is without a hole too, and so is a little less sure.", "binding_energy_eV": {"r²SCAN": 107.3, "HSE06": 107.41, "PBEsol": 107.1}, "shifts": [{"from": "free SiHCl3's Si bonded to H and 3 Cl", "eV": {"r²SCAN": -2.25, "HSE06": -2.2, "PBEsol": -2.28}, "initial-state_part_in_r²SCAN_eV": -1.18, "final-state_part_in_r²SCAN_eV": -1.07}], "in_r²SCAN": {"bader_charge_without_and_with_the_hole_e": [2.89, 2.47], "species'_gain_of_bader_electrons_with_the_hole": 0.31, "correction_for_the_hole's_images_already_included_eV": 3.2}}, {"line": "Cl 2p3/2", "atom": "Cl2", "which_is": "Cl, bonded to 2 La of the surface", "atoms_like_it_with_itself": 1, "bond_lengths_ang": {"surface La": [2.97, 3.0]}, "height_over_the_clean_face's_outermost_heavy_atom_ang": 1.7, "doubt": "Its energy was slow to settle, as La₂O₃'s is without a hole too, and so is a little less sure.", "binding_energy_eV": {"r²SCAN": 202.38, "HSE06": 202.4, "PBEsol": 202.44}, "shifts": [{"from": "free SiHCl3's Cl bonded to Si", "eV": {"r²SCAN": -4.22, "HSE06": -4.19, "PBEsol": -4.15}, "initial-state_part_in_r²SCAN_eV": -2.58, "final-state_part_in_r²SCAN_eV": -1.64}], "in_r²SCAN": {"bader_charge_without_and_with_the_hole_e": [-0.78, 0.0], "species'_gain_of_bader_electrons_with_the_hole": 0.18, "correction_for_the_hole's_images_already_included_eV": 3.07}}, {"line": "Cl 2p3/2", "atom": "Cl3", "which_is": "Cl in Cl2HSi, bonded to Si, and to La of the surface", "atoms_like_it_with_itself": 2, "bond_lengths_ang": {"Si": [2.08], "surface La": [3.28]}, "height_over_the_clean_face's_outermost_heavy_atom_ang": 2.7, "doubt": "Its energy was slow to settle, as La₂O₃'s is without a hole too, and so is a little less sure.", "binding_energy_eV": {"r²SCAN": 204.73, "HSE06": 204.77, "PBEsol": 204.67}, "shifts": [{"from": "free SiHCl3's Cl bonded to Si", "eV": {"r²SCAN": -1.87, "HSE06": -1.83, "PBEsol": -1.92}, "initial-state_part_in_r²SCAN_eV": -0.68, "final-state_part_in_r²SCAN_eV": -1.19}], "in_r²SCAN": {"bader_charge_without_and_with_the_hole_e": [-0.77, 0.01], "species'_gain_of_bader_electrons_with_the_hole": 0.14, "range_of_the_like_atoms'_initial-state_shifts_from_this_one_eV": [0.0, 0.14], "correction_for_the_hole's_images_already_included_eV": 3.26}}, {"line": "O 1s", "atom": "O4", "which_is": "surface O bonded to 3 La, and to Si of the species", "atoms_like_it_with_itself": 1, "bond_lengths_ang": {"La": [2.57, 2.63, 2.7], "species Si": [1.6]}, "height_over_the_clean_face's_outermost_heavy_atom_ang": 0.6, "doubt": "Its energy was slow to settle, as La₂O₃'s is without a hole too, and so is a little less sure.", "binding_energy_eV": {"r²SCAN": 535.76, "HSE06": 535.78, "PBEsol": 535.82}, "shifts": [{"from": "the substrate's own line", "eV": {"r²SCAN": 2.62, "HSE06": 2.69, "PBEsol": 2.39}, "initial-state_part_in_r²SCAN_eV": 1.64, "final-state_part_in_r²SCAN_eV": 0.98}], "in_r²SCAN": {"bader_charge_without_and_with_the_hole_e": [-1.56, -0.91], "correction_for_the_hole's_images_already_included_eV": 3.04}}, {"line": "O 1s", "atom": "O5", "which_is": "surface O bonded to 4 La", "atoms_like_it_with_itself": 1, "bond_lengths_ang": {"La": [2.33, 2.35, 2.4, 2.48]}, "height_over_the_clean_face's_outermost_heavy_atom_ang": -1.1, "doubt": "Its energy was slow to settle, as La₂O₃'s is without a hole too, and so is a little less sure.", "binding_energy_eV": {"r²SCAN": 532.93, "HSE06": 532.91, "PBEsol": 533.24}, "shifts": [{"from": "the substrate's own line", "eV": {"r²SCAN": -0.21, "HSE06": -0.18, "PBEsol": -0.19}, "initial-state_part_in_r²SCAN_eV": -0.34, "final-state_part_in_r²SCAN_eV": 0.13}], "in_r²SCAN": {"bader_charge_without_and_with_the_hole_e": [-1.35, -0.85], "correction_for_the_hole's_images_already_included_eV": 2.77}}], "agreement_of_the_functionals": {"shifts_whose_sign_they_agree_on": 5, "shifts_whose_sign_they_disagree_on": 0, "their_mean_span": "0.11 eV, or 5% of the shifts' mean size"}, "clean_face's_top_atoms'_binding_energies_in_r²SCAN_eV": ["O bonded to 3 La, 0.0 Å deep: 533.11", "O bonded to 6 La, 2.1 Å deep: 532.89"], "structure": {"about": "In Å, with z along the outward normal. The atoms with lines are numbered, and the rest of the species and the slab's nearest atoms follow.", "cell_ang": [[11.786, 0.0, 0.0], [-5.893, 10.207, 0.0], [0.0, 0.0, 24.0]], "atoms": ["Si1 0.00 0.00 0.00", "Cl2 2.08 2.38 -0.53", "Cl3 -1.65 -1.17 0.47", "O4 0.01 0.14 -1.60", "O5 2.14 3.64 -3.24", "H -0.15 1.20 0.82", "Cl 1.66 -1.09 0.57", "La 2.09 5.93 -2.87", "La 0.14 2.47 -2.81", "La 4.10 2.37 -2.71", "La 2.10 3.58 -5.72", "La -1.92 -1.05 -2.80", "La 2.18 -1.01 -2.71", "O -0.16 4.81 -4.33", "O 4.40 4.88 -4.36", "O 1.93 0.92 -4.16", "O -1.64 1.23 -4.15", "O 0.07 -1.99 -4.20", "O 4.02 6.93 -2.16", "O 4.13 0.10 -2.19"]}, "run_times": ["the ground state of a slab in VASP, in PBEsol and then r²SCAN and then HSE06, with its answer to a field (95 atoms): 3,867 s on 16 vCPUs (Intel Xeon).", "a core hole of a slab in VASP, in PBEsol and then r²SCAN and then HSE06, 5 runs (95 atoms): 1,813 to 2,157 s each on 16 vCPUs (AMD EPYC, Intel Xeon)."]}